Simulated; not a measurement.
{"material": "amorphous SiO₂/largely crystalline HfO₂ with an oxide layer of 75% Ce and 25% V", "family": "dipole layers between amorphous silica and largely crystalline hafnia", "design": {"dopant": "V", "codopant": "Ce", "share": 75}, "added_cations_1e14_per_cm2": {"Ce": 5.44, "V": 1.81}, "method": "Learned potentials made this structure. NEP89 quenched the two films, and PET-MAD relaxed them, and then, with every mass set to 25 u, melted the middle of the stack at 5000 K, held it at 3200 K for 4.5 ps, cooled it to 1400 K in 9 ps and then to 100 K, and relaxed it. r²SCAN at 500 eV (PAW, Γ point, dipole correction) then relaxed it for up to 12 steps, towards 0.12 eV/Å. Atoms tagged 0 stayed where the potentials put them, and those tagged 2 moved as one body. The undoped stacks' and crystalline oxides' values were calculated beforehand in the DFT code, with the same PAW files. A threshold shift is the vacuum step of a blank, which is the same stack with a layer of HfO₂, less this stack's.", "check_against_measurements": "This method missed its check: for six elements, differences between mean shifts were 0.32 V off, where 0.25 was allowed and predicting no change gives 0.44. That supports a large change's direction, and not its size. The other quantities are unchecked. No measured shift was compared for Ce. No measured shift was compared for V.", "limits": "There is no silicon channel, gate metal or fixed charge, and the layer was put at the interface by hand. The potentials have no explicit long-range electrostatics. PET-MAD's energies favour large dipoles more than r²SCAN's do, so it probably exaggerates differences between layers. The slab's free faces can set its gap. The melt's height is fixed by an assumed volume for each oxide, which the added thickness mostly repeats.", "note": "This is one small glass. Its step scatters from glass to glass by 0.6 to 1.2 V, depending on the layer, so only the mean of many is a prediction. A state's shares are as the DFT code divides it among the atoms, and another division would give other shares.", "zero_of_the_shifts": "The blank only adds HfO₂ to HfO₂, which should shift nothing, yet its vacuum step lies 0.26 ± 0.05 V from that of the stack with no layer, for an unknown cause. So the zero of these shifts is unsure by about that much, and those from the blank were mostly more negative than the measured ones.", "threshold_shift_of_all_cells_V": {"mean": -0.461, "standard_error": 0.061, "cells": 122, "mean_from_the_stack_with_no_layer": -0.198}, "r2SCAN": {"vacuum_step_hafnia_less_silica_eV": 0.077, "slab_gap_eV": 1.192, "highest_filled_state_shares": {"O": 0.95, "Si": 0.0, "Hf": 0.04, "Ce": 0.0, "V": 0.0}, "lowest_empty_state_shares": {"O": 0.04, "Si": 0.0, "Hf": 0.0, "Ce": 0.96, "V": 0.0}, "threshold_shift_V": -1.442, "largest_force_left_eV_per_angstrom": 0.112, "dopants": {"Ce": {"effective_coordination_number": 5.23, "oxygen_bond_angstrom": 2.233, "share_of_its_oxygens_on_Si": 0.3, "share_of_its_oxygens_on_Hf": 0.67}, "V": {"effective_coordination_number": 4.33, "oxygen_bond_angstrom": 1.741, "share_of_its_oxygens_on_Si": 0.11, "share_of_its_oxygens_on_Hf": 0.67}}, "Si_O_Si_bridges": 42, "oxygens_on_one_Si": 12, "O_O_bonds": 0}, "structure_from_the_learned_potentials": {"cell_angstrom": [10.5, 10.5, 30.0], "elements": "O O O O O Si Si O Si Si Si Si O O O O O O Si O O O Si O Si Si O Si Si O O O O O O Si O O O O Si O O O O Si Si Si O O O Si Si Si O O O O O O O Si O O O Si O O Si Si O O Hf O O O Hf Hf O O O O Hf O O Hf O O Hf O Hf O O O Hf O O O O O Hf Hf O O O O O O O Hf O O O O O O O Hf Hf Hf Hf O O O O O Hf O O Hf Hf O O Hf Hf O O Hf Hf O Hf Hf O O O Ce O O O Ce O Ce O O O O O V Ce O O O O O O V Ce O Ce", "tags": "0001110111010010110000111011001110100011000101001010110000100111100011111221121121211121112222111222211222222112111211222111222222121121121112211111111111111111111111111", "positions_angstrom": [[0.65, 7.372, 8.794], [7.923, 1.244, 9.023], [8.606, 9.774, 6.01], [8.235, 1.526, 19.185], [1.417, 1.199, 11.485], [7.498, 7.06, 10.162], [7.054, 9.508, 6.453], [6.324, 8.092, 10.571], [8.523, 2.691, 9.308], [5.662, 8.292, 12.069], [3.577, 5.791, 7.385], [7.767, 2.91, 13.656], [9.646, 9.429, 8.318], [1.666, 3.479, 5.458], [8.972, 7.754, 10.354], [0.365, 2.667, 7.556], [6.724, 3.813, 12.725], [2.97, 5.863, 11.405], [6.63, 6.561, 7.188], [2.725, 1.775, 7.08], [2.504, 6.864, 6.786], [7.392, 6.573, 8.633], [2.533, 2.329, 11.834], [5.399, 0.566, 9.974], [6.608, 4.376, 11.204], [6.426, 0.661, 8.76], [6.511, 0.756, 12.25], [8.668, 3.795, 16.105], [10.016, 9.482, 6.75], [9.395, 3.806, 5.685], [9.953, 2.081, 9.957], [4.175, 4.539, 13.394], [3.968, 1.59, 12.0], [0.58, 0.2, 6.567], [4.582, 9.497, 11.925], [1.262, 1.297, 7.569], [8.175, 3.65, 7.998], [7.003, 2.709, 5.759], [7.61, 3.384, 10.42], [2.693, 3.393, 10.59], [0.353, 3.848, 6.41], [1.536, 0.612, 8.998], [5.041, 6.431, 7.477], [5.105, 4.534, 10.492], [3.737, 4.37, 6.639], [3.694, 5.958, 12.858], [5.783, 1.675, 6.068], [3.136, 2.977, 6.074], [6.599, 1.637, 21.003], [4.432, 2.27, 5.341], [7.148, 4.282, 16.491], [7.929, 3.869, 6.412], [3.455, 4.799, 10.273], [0.512, 0.839, 10.236], [6.676, 9.743, 8.026], [6.801, 7.912, 6.283], [5.627, 1.62, 7.703], [6.175, 0.134, 5.626], [4.965, 6.96, 12.639], [0.434, 5.36, 7.026], [0.163, 8.031, 6.333], [10.147, 8.499, 9.522], [10.451, 9.787, 10.596], [7.356, 5.814, 11.161], [8.785, 3.9, 14.488], [0.928, 6.899, 7.239], [2.892, 5.455, 8.816], [7.207, 5.324, 6.301], [5.086, 0.511, 11.57], [1.881, 2.554, 14.75], [8.747, 1.913, 12.849], [1.59, 3.968, 15.53], [6.752, 8.226, 19.41], [1.51, 0.266, 22.646], [10.254, 8.372, 24.656], [6.759, 6.796, 20.997], [8.53, 5.512, 20.453], [3.257, 1.683, 23.129], [5.931, 2.726, 18.49], [8.002, 6.518, 18.747], [6.759, 0.313, 24.601], [6.774, 2.242, 14.77], [10.255, 6.932, 23.132], [10.314, 4.314, 20.388], [3.346, 1.068, 21.089], [5.136, 0.16, 20.498], [5.006, 8.046, 22.842], [0.832, 6.842, 18.681], [1.529, 0.406, 20.437], [1.9, 2.959, 13.16], [5.007, 9.519, 24.231], [8.518, 5.518, 22.647], [3.256, 0.314, 24.602], [8.503, 8.044, 22.845], [6.726, 6.122, 17.194], [1.703, 2.01, 19.159], [10.242, 1.496, 20.926], [6.753, 8.372, 24.659], [5.006, 2.797, 22.839], [6.758, 5.562, 24.601], [5.007, 4.269, 24.23], [1.298, 5.713, 20.351], [3.157, 6.498, 20.941], [10.259, 5.563, 24.606], [3.257, 5.564, 24.604], [3.257, 8.374, 24.657], [8.518, 0.266, 22.647], [1.509, 5.516, 22.647], [10.259, 0.312, 24.604], [6.997, 1.145, 17.285], [2.048, 9.551, 19.002], [8.507, 2.795, 22.844], [4.008, 3.866, 20.244], [8.292, 3.924, 19.075], [5.153, 6.052, 15.638], [1.506, 8.044, 22.846], [6.077, 8.184, 17.376], [0.196, 8.793, 18.592], [3.255, 6.934, 23.131], [6.754, 6.933, 23.132], [1.507, 9.519, 24.232], [3.399, 2.077, 15.077], [4.53, 8.692, 15.123], [10.149, 6.729, 21.013], [5.011, 0.27, 22.646], [10.259, 3.122, 24.654], [8.507, 9.518, 24.231], [6.755, 3.123, 24.655], [1.51, 2.795, 22.842], [1.509, 4.268, 24.231], [8.699, 10.459, 20.526], [3.259, 3.122, 24.656], [6.324, 10.41, 18.722], [3.457, 2.937, 18.656], [6.756, 1.685, 23.131], [4.065, 0.955, 18.657], [6.9, 9.53, 20.999], [8.51, 4.268, 24.231], [4.92, 5.571, 20.539], [0.008, 9.517, 20.6], [10.096, 0.137, 16.101], [10.258, 1.681, 23.13], [5.008, 5.519, 22.645], [8.844, 2.255, 16.664], [9.797, 4.643, 16.914], [4.933, 3.534, 15.172], [5.568, 0.246, 16.269], [8.634, 8.98, 19.101], [5.401, 6.133, 18.732], [1.286, 5.579, 16.832], [8.158, 10.208, 16.63], [6.997, 8.875, 15.354], [0.843, 1.395, 15.167], [6.922, 8.692, 13.009], [3.007, 7.343, 16.79], [9.072, 9.909, 14.268], [7.8, 7.095, 15.765], [7.004, 2.911, 19.768], [10.219, 2.713, 18.791], [3.997, 3.895, 17.012], [2.797, 6.659, 14.051], [0.253, 8.851, 16.58], [4.685, 8.853, 19.705], [10.396, 0.465, 18.093], [1.806, 4.48, 18.613], [3.892, 7.181, 15.373], [4.21, 9.596, 17.637], [6.718, 4.264, 20.834], [8.461, 10.384, 12.421]]}, "structure_after_r2SCAN": {"cell_angstrom": [10.5, 10.5, 30.0], "elements": "O O O O O Si Si O Si Si Si Si O O O O O O Si O O O Si O Si Si O Si Si O O O O O O Si O O O O Si O O O O Si Si Si O O O Si Si Si O O O O O O O Si O O O Si O O Si Si O O Hf O O O Hf Hf O O O O Hf O O Hf O O Hf O Hf O O O Hf O O O O O Hf Hf O O O O O O O Hf O O O O O O O Hf Hf Hf Hf O O O O O Hf O O Hf Hf O O Hf Hf O O Hf Hf O Hf Hf O O O Ce O O O Ce O Ce O O O O O V Ce O O O O O O V Ce O Ce", "tags": "0001110111010010110000111011001110100011000101001010110000100111100011111221121121211121112222111222211222222112111211222111222222121121121112211111111111111111111111111", "positions_angstrom": [[0.65, 7.372, 8.794], [7.923, 1.244, 9.023], [8.606, 9.774, 6.01], [8.031, 2.222, 19.352], [1.39, 1.306, 11.5], [7.557, 7.111, 10.148], [7.054, 9.508, 6.453], [6.48, 8.228, 10.603], [8.498, 2.7, 9.325], [5.859, 8.48, 12.109], [3.577, 5.791, 7.385], [7.652, 3.339, 13.855], [9.646, 9.429, 8.318], [1.666, 3.479, 5.458], [9.047, 7.73, 10.329], [0.365, 2.667, 7.556], [6.654, 4.045, 12.756], [3.134, 6.064, 11.371], [6.63, 6.561, 7.188], [2.725, 1.775, 7.08], [2.504, 6.864, 6.786], [7.392, 6.573, 8.633], [2.502, 2.445, 11.877], [5.462, 0.641, 10.025], [6.614, 4.449, 11.197], [6.426, 0.661, 8.76], [6.494, 1.038, 12.35], [8.606, 4.374, 16.245], [10.016, 9.482, 6.75], [9.395, 3.806, 5.685], [9.93, 2.082, 9.984], [4.13, 4.86, 13.534], [3.924, 1.677, 11.996], [0.58, 0.2, 6.567], [4.71, 9.625, 11.974], [1.262, 1.297, 7.569], [8.175, 3.65, 7.998], [7.003, 2.709, 5.759], [7.59, 3.386, 10.448], [2.666, 3.54, 10.667], [0.353, 3.848, 6.41], [1.536, 0.612, 8.998], [5.041, 6.431, 7.477], [5.125, 4.576, 10.467], [3.737, 4.37, 6.639], [3.816, 6.262, 12.838], [5.783, 1.675, 6.068], [3.136, 2.977, 6.074], [6.358, 2.377, 21.106], [4.432, 2.27, 5.341], [7.109, 4.936, 16.623], [7.929, 3.869, 6.412], [3.484, 4.896, 10.298], [0.529, 0.861, 10.246], [6.676, 9.743, 8.026], [6.801, 7.912, 6.283], [5.627, 1.62, 7.703], [6.175, 0.134, 5.626], [5.196, 7.114, 12.644], [0.434, 5.36, 7.026], [0.163, 8.031, 6.333], [10.185, 8.525, 9.532], [10.502, 9.81, 10.593], [7.402, 5.855, 11.115], [8.646, 4.404, 14.615], [0.928, 6.899, 7.239], [2.892, 5.455, 8.816], [7.207, 5.324, 6.301], [5.12, 0.662, 11.621], [1.809, 3.059, 14.823], [8.66, 2.308, 13.125], [1.565, 4.586, 15.355], [6.658, 8.941, 19.527], [1.356, 1.005, 22.774], [10.1, 9.11, 24.785], [6.59, 7.502, 21.097], [8.363, 6.196, 20.596], [3.103, 2.422, 23.258], [5.754, 3.408, 18.54], [7.844, 7.197, 18.863], [6.604, 1.052, 24.729], [6.632, 2.769, 15.006], [10.101, 7.67, 23.261], [10.114, 5.012, 20.586], [3.198, 1.796, 21.19], [4.995, 0.824, 20.655], [4.851, 8.785, 22.971], [0.809, 7.438, 18.776], [1.386, 1.065, 20.578], [1.875, 3.101, 13.187], [4.852, 10.258, 24.36], [8.363, 6.256, 22.775], [3.102, 1.052, 24.731], [8.349, 8.782, 22.973], [6.587, 6.749, 17.348], [1.566, 2.603, 19.249], [10.104, 2.194, 21.057], [6.598, 9.111, 24.787], [4.852, 3.536, 22.968], [6.604, 6.301, 24.73], [4.852, 5.008, 24.358], [1.146, 6.402, 20.53], [3.003, 7.206, 21.06], [10.105, 6.301, 24.735], [3.102, 6.303, 24.732], [3.103, 9.112, 24.785], [8.363, 1.005, 22.775], [1.354, 6.255, 22.776], [10.104, 1.05, 24.732], [6.837, 1.758, 17.412], [1.924, 10.178, 19.166], [8.352, 3.534, 22.972], [3.896, 4.536, 20.465], [8.116, 4.625, 19.176], [4.968, 6.552, 15.751], [1.352, 8.783, 22.974], [5.906, 8.777, 17.508], [0.09, 9.358, 18.802], [3.101, 7.673, 23.26], [6.6, 7.672, 23.261], [1.352, 10.258, 24.36], [3.317, 2.605, 15.264], [4.509, 9.191, 15.062], [9.987, 7.458, 21.098], [4.857, 1.009, 22.774], [10.104, 3.861, 24.782], [8.353, 10.256, 24.36], [6.6, 3.862, 24.784], [1.355, 3.533, 22.971], [1.355, 5.007, 24.36], [8.596, 11.144, 20.671], [3.104, 3.861, 24.784], [6.184, 11.02, 18.839], [3.326, 3.534, 18.935], [6.601, 2.424, 23.259], [3.961, 1.566, 18.812], [6.781, 10.247, 21.124], [8.356, 5.007, 24.359], [4.765, 6.279, 20.671], [-0.115, 10.185, 20.783], [9.943, 0.799, 16.362], [10.104, 2.42, 23.258], [4.853, 6.258, 22.774], [8.703, 2.836, 16.826], [9.843, 5.111, 17.013], [4.776, 4.083, 15.434], [5.4, 0.814, 16.406], [8.529, 9.648, 19.259], [5.192, 6.628, 18.792], [1.454, 5.936, 17.035], [7.996, 10.816, 16.773], [6.849, 9.489, 15.461], [0.737, 2.008, 15.401], [7.066, 8.993, 13.059], [2.75, 7.899, 16.617], [9.002, 10.448, 14.48], [7.634, 7.722, 15.876], [6.816, 3.614, 19.865], [10.049, 3.393, 19.014], [3.541, 4.54, 17.211], [2.9, 7.166, 13.86], [0.163, 9.554, 16.815], [4.559, 9.494, 19.85], [10.197, 1.122, 18.351], [1.665, 5.055, 18.953], [3.788, 7.719, 15.3], [4.033, 10.188, 17.801], [6.578, 4.956, 20.965], [8.503, 10.801, 12.601]]}, "run_times": ["melt and quench of 2 cells with the learned potential PET-MAD, 64 runs (169 atoms): 2,076 to 7,426 s each on 4 vCPUs (AMD EPYC, Intel Xeon).", "r²SCAN relaxation, 126 runs (169 atoms): 527 to 4,284 s each on 16 vCPUs (AMD EPYC, Intel Xeon).", "HSE06 single point, 4 runs (169 atoms): 1,064 to 1,341 s each on 16 vCPUs (AMD EPYC, Intel Xeon).", "r²SCAN relaxation, with no result as it passed its time limit: 21,604 s on 16 vCPUs (Intel Xeon)."]}